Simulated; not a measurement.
{"formula": "GdCu5", "space_group": "F-43m", "property": "magnetic moments under pressure", "method": {"name": "r²SCAN, from cells of slightly less and more volume with the shape and atoms relaxed, at 0 K", "program": "dft", "known_error": "In our tests of r²SCAN on three strongly magnetic metals, the net moment's fall with pressure was within 12% of the measured one in two of them, but three times too small in YFe₂, and in 29 crystals whose d ln m/d ln V was 1 or more, another meta-GGA found no magnetic order in half, and typically differed by a factor of two in the rest."}, "notes": ["The remaining notes are on the crystal's structure and ground state.", "r²SCAN can choose the wrong magnetic order in a metal."], "caution": "The crystal's structure or ground state is in some doubt; see the notes after the results.", "values": {"log_moment_slope_with_log_volume": 0.05, "hydrostatic_bulk_modulus_GPa": 119}, "structure": {"cell": {"a": 7.003}, "sites": [["Gd", "4a", 0, 0, 0], ["Cu", "4c", 0.25, 0.25, 0.25], ["Cu", "16e", 0.6234, 0.6234, 0.6234]], "relaxed_in": "r²SCAN", "starting_structure": "a calculated one from the Open Quantum Materials Database"}, "ground_state": {"method": "r²SCAN", "program": "dft", "energy_above_hull_meV_per_atom": 26, "magnetic_order": "antiferromagnetic"}, "notes_on_the_results": {"notes": ["With 2% less and more volume (steps of 0.02 in ln V), and the shape and atoms relaxed, in the same magnetic order, the pressure changes by +2.50 and −2.27 GPa, which is a bulk modulus of 119 GPa.", "The integral of the spin density's size, which is 1.24 μB per atom, changes by −0.10% when squeezed and by +0.10% when stretched, so d ln m/d ln V is 0.05.", "The remaining notes are on the crystal's structure and ground state.", "The crystal lies 26 meV per atom above another structure of this formula, a measured one (COD 1524183) in space group P6/mmm."]}, "run_times": {"this_property": ["r²SCAN relaxation in a fixed cell, 7 runs (12 atoms, 500 k-points, spin-polarised): from 21 s (1 step) to 55 s (4 steps) on 16 vCPUs (AMD EPYC), summing to 3.6 min."]}}